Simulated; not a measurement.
{"formula": "Sc2Si2O7", "space_group": "C2/m", "property": "a calculation that gave no result", "of": {"calculation": "a search for hops corrected by DFT", "settings": {"ion": "Sc", "by": "interstitial", "directions": 1}}, "method": {"name": "a search for hops corrected by DFT, for the crystal as relaxed in r²SCAN", "program": "UPET 0.3.1, and the DFT code"}, "notes": ["The remaining notes are on the crystal's structure and ground state.", "The gap in r²SCAN is typically 20 to 30% too narrow, by our tests."], "structure": {"cell": {"a": 6.514, "b": 8.5, "c": 4.688, "beta": 102.81}, "sites": [["Sc", "4g", 0, 0.3097, 0], ["Si", "4i", 0.2239, 0, 0.408], ["O", "2c", 0, 0, 0.5], ["O", "4i", 0.3939, 0, 0.7204], ["O", "8j", 0.2359, 0.1575, 0.2131]], "relaxed_in": "r²SCAN", "starting_structure": "a measured one from the Crystallography Open Database"}, "ground_state": {"method": "r²SCAN", "program": "dft", "energy_above_hull_meV_per_atom": 0, "magnetic_order": "none"}, "notes_on_the_results": {"notes": ["No barrier is given for interstitial Sc, since DFT didn't settle the saddle in 10 steps from the learned potential's structure. The search ran in the learned potential PET-MAD, in a supercell of 55 atoms that repeats every 8.5 Å, with the crystal's lattice held. The interstitial is made by adding Sc³⁺, against a uniform background charge. A real interstitial may take a lower charge than that. As the potential relaxes it in this supercell, without DFT, the interstitial is at (0.50, 0.23, 0.50), with 7 O at 2.21 to 2.46 Å and 4 Si at 2.78 to 2.94 Å. Energies are counted from the interstitial's lowest form, and the potential's values, in the same supercell, are in brackets. Those, and the lengths of the hops, come from structures that the potential relaxed and DFT didn't. The hop calculated in r²SCAN is one in which 2 atoms move together, by 2.50 and 2.24 Å, with its saddle at 0.67 eV (0.32). DFT's steps broke off before they had settled the saddle at 0.67 eV, so that energy is only the last step's, and is no result. The potential's own energies, on structures that it relaxed and DFT didn't, give 0.32 eV in this supercell. Taken as they stand, DFT's give a path along c at 0.67 eV. That figure comes from a run that broke down, so it is no result. The potential's own figures are also in doubt, since the top of a hop that may decide the barrier changes from 0.32 to 0.03 eV between supercells of 55 and 275 atoms. Within one search, any second potential only recalculates the energies, with no atom moved, and its figures aren't given here."]}, "run_times": {"this_calculation": ["The learned potential PET-MAD, relaxations and nudged elastic bands for an interstitial's hops (56 atoms, at least 6 paths, minima and saddles relaxed again with 276 atoms): 48 min on 16 vCPUs (Intel Xeon).", "The learned potential PET-MAD, finite-difference Hessian to precondition DFT's steps, 2 runs (56 atoms): 39 to 40 s each on 4 vCPUs (AMD EPYC).", "r²SCAN single point, 17 runs (56 atoms, 1 k-point, charged cell): 7 to 8 s each on 4 vCPUs (AMD EPYC), summing to 2.1 min.", "Together these used 13 vCPU-hours."]}}